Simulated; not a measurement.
{"conductor": "Al3Zr (D023)", "space_group": "I4/mmm (139)", "shape": "a free-standing (001) film with both faces ending in Al that, as cut, lies 2.14 Å above the next layer, of Al and Zr", "atoms_in_the_bare_cut's_repeat": "Al26Zr8", "nominal_thickness_nm_at_r²SCAN's_lattice": 3.66, "series": ["The (001) films of Al3Zr (D023) with both faces ending in Al that, as cut, lies 2.14 Å above the next layer, of Al and Zr"], "about": "The ballistic conductance counts the channels that are open along the current, with the atoms at rest. It's the most that this perfect periodic structure could pass, with ideal contacts, and isn't a resistivity: a real line conducts far less once it's longer than a mean free path, and roughness can scatter its surface's states most.", "method": "Plane-wave PAW DFT in VASP, in r²SCAN, PBEsol, RPBE and PBEsol+SOC, at 450 eV, with the datasets Al and Zr_sv, about 15 Å of vacuum and no dipole correction. The structure is r²SCAN's, and in PBEsol and RPBE it's scaled evenly to that method's own bulk volume, without being relaxed again. PBEsol+SOC adds spin–orbit coupling to PBEsol's converged potential, without further self-consistency. The self-consistent run, which gives the work function, has a Gaussian smearing of 0.06 eV, and k-points that span 60 Å or more. In its fixed potential we took the bands and their slopes at 78 k-points in r²SCAN. Our own script then continued each level linearly across its cell of that mesh, found the chemical potential at 300 K, and averaged the number of open channels over the electrons' energies. The bulk's values are calculated likewise, along the same direction. The nominal thickness is that of a layer that holds the conductor's atoms at the bulk's mean volume for an atom. The excess energy is at 0 K, over as much of the bulk crystal as its atoms make, with the rest as Al metal. That is a lower bound, as the conductor may form a richer compound before it can stand beside that element. 1 fΩ m² is 10⁻¹⁵ Ω m², and one quantum is 77.5 µS.", "structure_found_by": "It's a flat cut through the crystal. It keeps r²SCAN's bulk lattice along its plane, in the shortest repeat. PBEsol relaxed all its atoms, both as cut and from a shaken start with no symmetry. The shaken one ended no lower, to within 10 meV, so r²SCAN then relaxed the other. Longer repeats and other packings weren't searched, so it needn't be the lowest form, and a real film might reconstruct or break up. r²SCAN's relaxation has 0.1 eV of smearing, and k-points that span 40 Å or more. With those it also tried a start with parallel moments and one with mixed signs. No moment of 0.1 μB stayed that lowers the cell by 3 meV, so the final runs start with no spin.", "tests": "Our sums gave free electrons' exact conductance within 1% in one, two and three dimensions, but they can miscount at a node or a small gap, usually upwards, unless the mesh there is very fine. Several metals' bulk conductances are within about 1% of those that a second code, our DFT code, gave by another method, and CoSi's and CuAl2's within 3%. A finer mesh moved most tested bulks' by at most about 1%. In seven films, of Cu, Ru, Mo, NiAl, MoP, CoSi and NbAs, a cutoff of 600 eV, 5 Å more vacuum, denser k-points or a finer mesh for the bands moved r²SCAN's conductance by at most 1.1%, its excess energy by 0.4% and its work function by 0.03 eV (0.7%). ", "lab_check": "The conductance hasn't been checked against measurements. The work functions missed our check, on 24 clean faces of ten elements, in films of 1.5 nm or more, against Derry, Kern and Worth's recommended values (as arXiv:1902.07811 quotes them). On average r²SCAN's were 0.28 eV (5.9%) off, PBEsol's 0.20 eV (4.2%) and RPBE's 0.41 eV (8.7%), mostly too low, where our mark was 5%. Their changes between faces were 38 to 43% off, against a mark of 35%, though about 89% had the right sign.", "results": {"r²SCAN": {"ballistic_conductance_along": {"[010]": {"in_quanta_of_2e2_over_h_per_nm_of_width": 21.3, "per_area_of_the_cross_section_per_fOhm_m2": 0.451, "the_bulk's_per_fOhm_m2": 0.435, "over_the_bulk's": 1.04, "quanta_with_the_chemical_potential_shifted_by_eV": {"-0.2": 19.0, "-0.1": 19.8, "+0.1": 21.2, "+0.2": 22.4}, "conductivity_over_the_bulk's_if_all_states_had_one_lifetime": 0.955}, "[110]": {"in_quanta_of_2e2_over_h_per_nm_of_width": 21.0, "per_area_of_the_cross_section_per_fOhm_m2": 0.445, "the_bulk's_per_fOhm_m2": 0.43, "over_the_bulk's": 1.04, "quanta_with_the_chemical_potential_shifted_by_eV": {"-0.2": 19.0, "-0.1": 19.6, "+0.1": 21.1, "+0.2": 22.3}, "conductivity_over_the_bulk's_if_all_states_had_one_lifetime": 0.955}}, "density_of_states_at_the_chemical_potential_per_eV_and_atom_of_the_conductor": 0.338, "the_bulk's_density_of_states": 0.238, "work_function_eV": 4.2, "excess_energy_eV_per_atom": 0.083, "excess_energy_per_nominal_surface_J_m2": 1.42}, "PBEsol": {"lengths_scaled_by": 0.9977, "ballistic_conductance_along": {"[010]": {"in_quanta_of_2e2_over_h_per_nm_of_width": 21.3, "per_area_of_the_cross_section_per_fOhm_m2": 0.453, "the_bulk's_per_fOhm_m2": 0.442, "over_the_bulk's": 1.02, "quanta_with_the_chemical_potential_shifted_by_eV": {"-0.2": 19.1, "-0.1": 20.2, "+0.1": 21.6, "+0.2": 23.6}, "conductivity_over_the_bulk's_if_all_states_had_one_lifetime": 0.95}, "[110]": {"in_quanta_of_2e2_over_h_per_nm_of_width": 21.1, "per_area_of_the_cross_section_per_fOhm_m2": 0.448, "the_bulk's_per_fOhm_m2": 0.435, "over_the_bulk's": 1.03, "quanta_with_the_chemical_potential_shifted_by_eV": {"-0.2": 19.2, "-0.1": 20.0, "+0.1": 21.5, "+0.2": 23.7}, "conductivity_over_the_bulk's_if_all_states_had_one_lifetime": 0.95}}, "density_of_states_at_the_chemical_potential_per_eV_and_atom_of_the_conductor": 0.36, "the_bulk's_density_of_states": 0.256, "work_function_eV": 4.2, "excess_energy_eV_per_atom": 0.084, "excess_energy_per_nominal_surface_J_m2": 1.43}, "RPBE": {"lengths_scaled_by": 1.0113, "ballistic_conductance_along": {"[010]": {"in_quanta_of_2e2_over_h_per_nm_of_width": 21.3, "per_area_of_the_cross_section_per_fOhm_m2": 0.446, "the_bulk's_per_fOhm_m2": 0.428, "over_the_bulk's": 1.04, "quanta_with_the_chemical_potential_shifted_by_eV": {"-0.2": 18.9, "-0.1": 20.2, "+0.1": 21.5, "+0.2": 23.6}, "conductivity_over_the_bulk's_if_all_states_had_one_lifetime": 0.962}, "[110]": {"in_quanta_of_2e2_over_h_per_nm_of_width": 21.1, "per_area_of_the_cross_section_per_fOhm_m2": 0.441, "the_bulk's_per_fOhm_m2": 0.422, "over_the_bulk's": 1.04, "quanta_with_the_chemical_potential_shifted_by_eV": {"-0.2": 18.9, "-0.1": 20.1, "+0.1": 21.3, "+0.2": 23.6}, "conductivity_over_the_bulk's_if_all_states_had_one_lifetime": 0.962}}, "density_of_states_at_the_chemical_potential_per_eV_and_atom_of_the_conductor": 0.369, "the_bulk's_density_of_states": 0.261, "work_function_eV": 4.11, "excess_energy_eV_per_atom": 0.072, "excess_energy_per_nominal_surface_J_m2": 1.21}, "PBEsol+SOC": {"lengths_scaled_by": 0.9977, "ballistic_conductance_along": {"[010]": {"in_quanta_of_2e2_over_h_per_nm_of_width": 21.1, "per_area_of_the_cross_section_per_fOhm_m2": 0.448, "the_bulk's_per_fOhm_m2": 0.441, "over_the_bulk's": 1.02, "quanta_with_the_chemical_potential_shifted_by_eV": {"-0.2": 19.1, "-0.1": 20.0, "+0.1": 21.4, "+0.2": 23.3}, "conductivity_over_the_bulk's_if_all_states_had_one_lifetime": 0.943}, "[110]": {"in_quanta_of_2e2_over_h_per_nm_of_width": 21.0, "per_area_of_the_cross_section_per_fOhm_m2": 0.446, "the_bulk's_per_fOhm_m2": 0.434, "over_the_bulk's": 1.03, "quanta_with_the_chemical_potential_shifted_by_eV": {"-0.2": 19.1, "-0.1": 19.9, "+0.1": 21.3, "+0.2": 23.4}, "conductivity_over_the_bulk's_if_all_states_had_one_lifetime": 0.943}}, "density_of_states_at_the_chemical_potential_per_eV_and_atom_of_the_conductor": 0.359, "the_bulk's_density_of_states": 0.256}}, "agreement_on_the_conductance_per_area": {"[010]": {"range_across_methods_as_percent_of_their_mean": 2, "it_is": "within 3% of the bulk's in at least one method"}, "[110]": {"range_across_methods_as_percent_of_their_mean": 2, "it_is": "within 3% of the bulk's in at least one method"}}, "inside_the_film": {"about": "In r²SCAN. The shares of the conductance along [010] weigh each state by its projections on the atoms' spheres, which favour d orbitals.", "layers": 25, "spacings_of_the_top_layers_in_the_bulk_and_here_A": [[2.143, 2.087], [0.117, 0.052], [2.044, 2.06]], "percent_of_the_conductance_by_layer_from_the_top": [["Al2", 5.3], ["Al", 1.1], ["Zr", 9.6], ["Al2", 2.2], ["Zr", 8.3], ["Al", 1.1], ["Al2", 1.8], ["Al", 1.0], ["Zr", 8.0], ["Al2", 1.8], ["Zr", 8.0], ["Al", 1.0], ["Al2", 1.9], ["Al", 1.0], ["Zr", 8.0], ["Al2", 1.8], ["Zr", 8.0], ["Al", 1.0], ["Al2", 1.8], ["Al", 1.1], ["Zr", 8.3], ["Al2", 2.2], ["Zr", 9.6], ["Al", 1.1], ["Al2", 5.3]], "surface_states": {"about": "States with over three quarters of their weight within 5 Å of the outermost atoms. We haven't tested which of them are topological.", "percent_of_the_conductance": 11, "percent_of_the_atoms_that_lie_there": 35}}, "structure_in_r²SCAN": {"repeat_A": [[3.998, 0.0, 0.0], [0.0, 3.998, 0.0]], "currents'_directions": {"[010]": [1.0, 0.0, 0.0], "[110]": [0.707, -0.707, 0.0]}, "atoms_A": [["Al", 1.999, 0.0, 7.635], ["Al", 0.0, -1.999, 7.635], ["Al", 0.0, 0.0, 9.722], ["Zr", 1.999, -1.999, 9.774], ["Al", 0.0, -1.999, 11.834], ["Al", 1.999, 0.0, 11.834], ["Zr", 1.999, -1.999, 13.851], ["Al", 0.0, 0.0, 14.006], ["Al", 0.0, -1.999, 16.11], ["Al", 1.999, 0.0, 16.11], ["Al", 1.999, -1.999, 18.26], ["Zr", 0.0, 0.0, 18.358], ["Al", 1.999, 0.0, 20.405], ["Al", 0.0, -1.999, 20.405], ["Zr", 0.0, 0.0, 22.444], ["Al", 1.999, -1.999, 22.561], ["Al", 1.999, 0.0, 24.7], ["Al", 0.0, -1.999, 24.7], ["Al", 0.0, 0.0, 26.839], ["Zr", 1.999, -1.999, 26.956], ["Al", 0.0, -1.999, 28.995], ["Al", 1.999, 0.0, 28.995], ["Zr", 1.999, -1.999, 31.042], ["Al", 0.0, 0.0, 31.14], ["Al", 0.0, -1.999, 33.29], ["Al", 1.999, 0.0, 33.29], ["Al", 1.999, -1.999, 35.394], ["Zr", 0.0, 0.0, 35.549], ["Al", 1.999, 0.0, 37.566], ["Al", 0.0, -1.999, 37.566], ["Zr", 0.0, 0.0, 39.626], ["Al", 1.999, -1.999, 39.678], ["Al", 1.999, 0.0, 41.765], ["Al", 0.0, -1.999, 41.765]]}, "run_times": ["r²SCAN relaxation of a bulk crystal, in VASP, 4 runs (1 to 8 atoms): 12 to 1,015 s each on 16 vCPUs (AMD EPYC, Intel Xeon).", "r²SCAN bands of a bulk crystal, in VASP (8 atoms): 2,958 s on 32 vCPUs (AMD EPYC).", "PBEsol relaxation of a bulk crystal, in VASP, 4 runs (1 to 8 atoms): 6 to 493 s each on 16 vCPUs (AMD EPYC).", "PBEsol bands of a bulk crystal, in VASP (8 atoms): 1,042 s on 32 vCPUs (Intel Xeon).", "RPBE relaxation of a bulk crystal, in VASP, 4 runs (1 to 8 atoms): 6 to 1,514 s each on 16 vCPUs (AMD EPYC, Intel Xeon).", "RPBE bands of a bulk crystal, in VASP (8 atoms): 1,830 s on 32 vCPUs (AMD EPYC).", "PBEsol bands with spin–orbit coupling of a bulk crystal, in VASP (8 atoms): 4,928 s on 32 vCPUs (Intel Xeon).", "PBEsol relaxation of a film, in VASP, 2 runs (34 atoms): 652 to 2,444 s each on 32 vCPUs (AMD EPYC).", "r²SCAN relaxation of a film, in VASP (34 atoms): 1,009 s on 32 vCPUs (AMD EPYC).", "r²SCAN single point of a film, in VASP, 2 runs (34 atoms): 1,351 to 1,412 s each on 32 vCPUs (AMD EPYC).", "r²SCAN bands of a film, in VASP (34 atoms): 2,702 s on 32 vCPUs (AMD EPYC).", "r²SCAN single point of a bulk crystal, in VASP, 2 runs (1 to 8 atoms): 20 to 1,221 s each on 16 vCPUs (AMD EPYC).", "PBEsol bands of a film, in VASP (34 atoms): 1,115 s on 32 vCPUs (AMD EPYC).", "PBEsol single point of a bulk crystal, in VASP, 2 runs (1 to 8 atoms): 5 to 792 s each on 16 vCPUs (AMD EPYC).", "RPBE bands of a film, in VASP (34 atoms): 1,202 s on 32 vCPUs (Intel Xeon).", "RPBE single point of a bulk crystal, in VASP, 2 runs (1 to 8 atoms): 37 to 383 s each on 16 vCPUs (AMD EPYC).", "PBEsol bands with spin–orbit coupling of a film, in VASP (34 atoms): 3,859 s on 32 vCPUs (AMD EPYC)."]}